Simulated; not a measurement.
{"formula": "K4UO2(PO4)2", "space_group": "P4_2/nmc", "property": "band gap", "method": {"name": "HSE06, without phonons or spin–orbit coupling, but for the values that name the coupling", "program": "dft"}, "notes": ["The change that spin–orbit coupling makes to the gap is from HSE06 made self-consistent with it."], "structure": {"origin_choice": 2, "cell": {"a": 6.901, "c": 11.843}, "sites": [["K", "8g", 0.25, 0.0024, 0.5784], ["U", "2a", 0.75, 0.25, 0.75], ["P", "4d", 0.25, 0.25, 0.331], ["O", "4c", 0.75, 0.25, 0.5961], ["O", "8g", 0.25, 0.0664, 0.902], ["O", "8g", 0.25, 0.075, 0.2457]], "relaxed_in": "r²SCAN", "starting_structure": "a calculated one from the Materials Project"}, "values": {"band_gap_eV": 4.14, "gap_type": "indirect, but nearly direct", "valence_top_at": "Γ", "conduction_bottom_at": "A", "least_direct_gap_eV": 4.15, "least_direct_gap_at": "Γ", "band_gap_with_spin_orbit_eV": 3.97, "gap_type_with_spin_orbit": "direct, or nearly so", "least_direct_gap_with_spin_orbit_eV": 3.97}, "ground_state": {"method": "r²SCAN", "program": "dft", "energy_above_hull_meV_per_atom": 0, "band_gap_eV": 2.42, "band_gap_with_spin_orbit_eV": 2.28, "magnetic_order": "none"}, "notes_on_the_results": {"notes": ["A uranyl group also absorbs light from about 2.5 eV (Skrodzki et al., 2018, Sci. Rep. 8, 11629), by an excitation within the group, which a band gap leaves out."]}, "run_times": {"this_property": ["HSE06 single point with band energies, 2 runs (34 atoms): 2.2 min (8 k-points, bands at 2 k-points) and 3.6 min (18 k-points, bands at 4 k-points) on 16 vCPUs (AMD EPYC).", "HSE06+SOC single point with band energies (34 atoms, 8 k-points, bands at 2 k-points): 7.5 min on 32 vCPUs (AMD EPYC).", "Together these used 5.6 vCPU-hours."]}}